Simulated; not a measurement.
{"property": "adsorption energy", "adsorbate": "H", "adsorbate_name": "hydrogen atom", "adsorbate_formula": "H", "surface": "bare monoclinic ZrO₂(001)", "series": ["Adsorption of single atoms on bare monoclinic ZrO₂(001), changing the element", "Adsorption of H on monoclinic ZrO₂(001), changing how the surface is ended"], "definition": "The energy of the slab with one adsorbate, less those of the relaxed clean slab and the free adsorbate, so that a negative one means binding. It has no zero-point, thermal or spin–orbit term.", "method": "Plane-wave PAW DFT, with a dipole correction and Gaussian smearing of 0.01 eV, extrapolated to none. r²SCAN+rVV10 relaxed the slabs at a cutoff of 570 eV with the Γ point. rev-vdW-DF2, RPBE-D3, HSE06-D3 and ωB97M-V are self-consistent single points on those structures, at 510 eV (570 for ωB97M-V). D3 is the dftd3 library's, with zero damping for RPBE and Becke–Johnson damping for HSE06. The free adsorbate is in a box, at Γ. The DFT code's cutoffs are the middle of a smooth edge, and its single points have its search for lower electronic states. Its runs with the adsorbate are spin-polarised, with the total moment held.", "slab": "The slab was cut from the bulk crystal, with 4 trilayers, of which the lowest is held. Its back is bare and relaxed. Its cell has 64 O and 32 Zr, and one adsorbate on one side, which is 0.93 per nm².", "search": "The learned potential PET-MAD with D3 proposed poses from 64 starts and 8 further moves. DFT took a few steps in 8 trials, and went on to relax 2. The search didn't look for reactions with the surface or for sites beneath it, which may lie lower. Starts were put in contact, so a barrier may lie between the gas and a structure here.", "known_errors": "Against 25 measured energies of small molecules on bare MgO, TiO₂ and ZnO, r²SCAN+rVV10 passed our check. It missed them by 0.12 eV on average (20% of their mean), always binding too strongly, and changes between like cases by 0.08 eV (23%). The other methods' errors in the energies were 9% in rev-vdW-DF2, 17% in RPBE-D3, 24% in HSE06-D3 and 19% in ωB97M-V. None of those adsorbates was a radical or a reactive fragment, so this case counts as unchecked. In 76 adsorptions of molecules on silicon and, less often, its oxide and nitride, mostly weak ones, the mean differences from our values corrected to CCSD(T) were 8% (0.05 eV) for r²SCAN+rVV10, 10% for rev-vdW-DF2, 12% for ωB97M-V, 15% for RPBE-D3 and 17% for HSE06-D3. In 70 random cases, two searches that were at least as thorough as this one differed by over 0.05 eV in five (by up to 1.2 eV, or about 50%), and in a sixth only one of them found a minimum with the molecule whole. So a lower structure is missed in a few per cent or more. In 25 cases, 1.3 to 2 times the area moved the energy by 0.02 eV on average (1%), and 0.19 at most. In 27 cases on nine crystalline faces, a slab half as thick again moved it by 0.01 eV on average (1%) and 0.08 at most, but on rutile TiO₂(110) the thickness moved it by up to 0.3 eV (12%).", "notes": ["The energies here count from a higher, metastable form."], "adsorption_energy_eV": {"r²SCAN+rVV10": -1.72, "rev-vdW-DF2": -1.7, "RPBE-D3": -1.52, "HSE06-D3": -1.73, "ωB97M-V": -1.57}, "agreement": "The 5 functionals agree on the sign. They span 0.21 eV, or 12% of r²SCAN+rVV10's value.", "the_same_from_half_of_H2_eV": {"r²SCAN+rVV10": 0.62, "rev-vdW-DF2": 0.73, "RPBE-D3": 0.77, "HSE06-D3": 0.53, "ωB97M-V": 0.78}, "in_r²SCAN+rVV10": {"geometry": {"about": "A bond here is a distance within 0.4 Å of the sum of two covalent radii, or 0.3 Å with H.", "binding": "It is bonded to 1 O of the surface.", "bonds_to_the_surface": {"adsorbate H to surface O (which had bonds to 2 Zr)": {"ang": [0.97], "bond_index_ICOBI": [0.79]}}, "height_of_its_lowest_H_over_the_outermost_O_ang": 0.59, "largest_move_in_the_slab_but_for_H_ang": {"Zr": 0.27}, "shortest_distance_to_its_periodic_images_ang": 10.26}, "parts_of_the_energy_eV": {"straining_the_slab": 1.3, "joining_the_two_in_those_shapes": -3.02}, "rVV10's_term_within_the_whole_eV": -0.05, "bader_charges_e": {"net_on_the_adsorbate's_atoms": 0.57, "at_its_closest_bonds_before_and_after": {"surface O (which had bonds to 2 Zr)": [-1.3, -1.32]}}, "shift_of_the_vacuum_level_on_adsorption_eV": -0.11, "moments_muB": {"free_adsorbate": 1.0, "clean_slab": 0.0, "slab_with_the_adsorbate": 1.0, "of_which_on_the_adsorbate_by_hirshfeld": 0.03, "largest_on_an_atom_of_the_slab": {"Zr": 0.44}}, "vibrations": {"about": "Harmonic and unscaled. The slab is fixed. Modes against the surface are rough, and those under 100 cm⁻¹ aren't listed.", "adsorbed_per_cm": [3574, 831, 378], "change_of_zero_point_energy_on_adsorption_eV": 0.3}, "other_relaxed_structures": [{"binding": "It is bonded to 1 O of the surface.", "closest_bonds": ["adsorbate H to surface O (which had bonds to 2 Zr), 0.96 Å"], "energy_from_the_same_zero_eV": -1.55}], "structure": {"about": "In Å, from the slab's nearest atom, with z along the outward normal.", "cell_ang": [[10.255, 0.0, 0.0], [0.0, 10.464, 0.0], [0.0, 0.0, 27.0]], "adsorbate": ["H 0.59 0.45 0.62"], "nearest_atoms_of_the_slab": ["O 0.00 0.00 0.00", "O 2.33 2.46 0.14", "Zr -1.59 1.31 -0.78", "Zr 1.50 -1.54 -1.00", "O -0.24 2.53 -1.52", "Zr 3.60 1.15 -0.75", "O 0.49 -0.57 -2.78", "O 2.93 -0.35 -2.02", "Zr 1.23 3.80 -0.95", "O -0.19 -2.65 -1.45", "O 2.51 -2.87 0.14", "O -2.30 -0.30 -1.84"]}}, "orbital_levels_from_the_vacuum_eV": {"about": "A thin slab's edges differ from a thick crystal's, and may be those of either face. An empty level within 1.2 eV of the vacuum is left out.", "r²SCAN+rVV10": {"clean_slab_over_the_whole_zone": {"highest_filled": -7.34, "lowest_empty": -3.36}, "free_adsorbate": {"highest_filled": -7.98}, "with_the_adsorbate_on_the_mesh": {"highest_filled": -4.14, "lowest_empty": -3.25, "shares_of_those_on_the_adsorbate": [0.11, 0.0]}}, "HSE06": {"clean_slab_over_the_whole_zone": {"highest_filled": -8.05, "lowest_empty": -2.99}, "free_adsorbate": {"highest_filled": -8.71}, "with_the_adsorbate_on_the_mesh": {"highest_filled": -4.31, "lowest_empty": -2.88, "shares_of_those_on_the_adsorbate": [0.12, 0.0]}}}, "runs_below": "They are those on the slab with its adsorbate, and any that ran out of memory. The references' had like inputs, and are left out with their warnings. The first steps were stopped after six on purpose, which the DFT code can call a failure.", "run_times": ["search for poses with the learned potential PET-MAD-S 1.6.0 and D3 (97 atoms): 451 s on 16 vCPUs (Intel Xeon).", "r²SCAN+rVV10 first steps from several poses in the DFT code, 2 runs (97 atoms): 612 to 679 s each on 8 vCPUs (AMD EPYC).", "r²SCAN+rVV10 relaxation, 2 runs (97 atoms): 172 to 208 s each on 8 vCPUs (AMD EPYC).", "r²SCAN+rVV10 forces at displaced structures, for vibrations, in the DFT code (97 atoms): 321 s on 8 vCPUs (AMD EPYC).", "r²SCAN+rVV10 single point, 2 runs (97 atoms): 207 to 337 s each on 8 vCPUs (AMD EPYC).", "rev-vdW-DF2 and RPBE single points (97 atoms): 252 s on 8 vCPUs (AMD EPYC).", "HSE06 single point (97 atoms): 20 s on one H200.", "ωB97M-V single point (97 atoms): 51 s on one H200."]}